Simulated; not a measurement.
{"formula": "Sr3CaPd2", "space_group": "C2/m", "property": "relaxed structure and formation energy", "method": {"name": "r²SCAN+rVV10", "program": "dft", "known_error": "On layered crystals in our tests, it missed measured formation enthalpies by 0.08 eV per atom and volumes by 1.9% on average. Its competing phases and elements may have used any of our builds. Put on one zero, their energies agreed within 0.13 meV per atom in nine of ten, but about one magnetic run in fifty ended in another state."}, "notes": ["A learned potential took the relaxation's first steps, and DFT finished it. No distortion of lower symmetry was looked for, except any that an order of spins or orbitals brings, so the crystal may be unstable against one.", "The hull is built from a list of measured and predicted phases of these elements, in the same method. Most of those were relaxed by a learned potential and then loosely by DFT, which in a few left the potential's cell as it was.", "In our tests the cohesive energies of 22 transition metals missed by 0.4 eV per atom on average, and a compound carries its elements' errors in proportion.", "The states at the Fermi level are averaged over about 0.1 eV.", "A label such as Sr1 counts that element's sites, in the structure's order.", "Our list of phases has no other structure of this formula, so none was compared."], "caution": "Some of these results are doubtful; see the notes after them.", "values": {"formation_energy_eV_per_atom": -0.433, "energy_above_hull_meV_per_atom": 27, "cohesive_energy_eV_per_atom": 3.26, "band_gap_eV": 0.0, "states_at_fermi_level_per_eV_per_atom": 0.43, "unenhanced_sommerfeld_coefficient_mJ_per_K2_per_mol_of_atoms": 1.01, "density_g_per_cm3": 4.09, "volume_Å3_per_atom": 34.94, "magnetic_order": "none", "dimensions_of_bonding": 2, "is_polar": false, "nearest_neighbours_Å": {"Pd–Pd": 2.84, "Ca–Pd": 2.97, "Sr–Pd": 3.07}, "neighbours": {"Sr1": "3 Pd (2 at 3.08 and 1 at 3.13 Å) and 3 Ca (2 at 3.87 and 1 at 3.89 Å)", "Sr2": "3 Pd (2 at 3.07 and 1 at 3.22 Å), 2 Ca at 3.96 Å and 5 Sr (3 at 3.99, 1 at 4.11 and 1 at 4.19 Å)", "Sr3": "4 Pd (2 at 3.07, 1 at 3.28 and 1 at 3.30 Å), 2 Ca at 3.78 Å and 5 Sr (3 at 3.99 and 2 at 4.05 Å)", "Ca": "4 Pd (2 at 2.97, 1 at 3.18 and 1 at 3.22 Å) and 7 Sr at 3.78 to 3.96 Å", "Pd1": "2 Pd at 2.87 Å, 6 Sr (4 at 3.07, 1 at 3.22 and 1 at 3.30 Å) and 1 Ca at 3.22 Å", "Pd2": "2 Pd at 2.84 Å, 3 Ca (2 at 2.97 and 1 at 3.18 Å) and 4 Sr (2 at 3.08, 1 at 3.13 and 1 at 3.28 Å)"}, "lowest_mixture_of_other_formulas": [{"formula": "Sr7Pd3", "space_group": "Pnma", "share_of_atoms": 0.694, "formation_energy_eV_per_atom": -0.401, "structure_is_by_analogy": true}, {"formula": "Ca3Pd2", "space_group": "R-3", "share_of_atoms": 0.243, "formation_energy_eV_per_atom": -0.592, "structure_is_from": "the Materials Project"}, {"formula": "Sr2Ca3Pd4", "space_group": "P2_1/c", "share_of_atoms": 0.062, "formation_energy_eV_per_atom": -0.603, "structure_is_from": "Alexandria"}], "energy_above_that_mixture_meV_per_atom": 27}, "structure": {"cell": {"a": 18.089, "b": 4.411, "c": 12.357, "beta": 121.73}, "sites": [["Sr", "4i", 0.0921, 0, 0.436], ["Sr", "4i", 0.0941, 0, 0.9545], ["Sr", "4i", 0.3391, 0, 0.2495], ["Ca", "4i", 0.3255, 0, 0.7368], ["Pd", "4i", 0.2675, 0, 0.9424], ["Pd", "4i", 0.2685, 0, 0.4453]], "relaxed_in": "r²SCAN+rVV10", "before_relaxation": {"source": "a calculated one from the Alexandria database", "space_group": "C2/m", "cell": {"a": 18.166, "b": 4.455, "c": 12.493, "beta": 122.1}, "sites": [["Sr", "4i", 0.0914, 0, 0.4353], ["Sr", "4i", 0.0934, 0, 0.9533], ["Sr", "4i", 0.34, 0, 0.2506], ["Ca", "4i", 0.3259, 0, 0.7375], ["Pd", "4i", 0.268, 0, 0.9416], ["Pd", "4i", 0.2689, 0, 0.4445]]}}, "notes_on_the_results": {"notes": ["The strongest bonds, judged by their lengths, form layers, and the shortest contact between those is Sr–Sr at 4.11 Å.", "The formation energy is relative to fcc Sr (ferromagnetic in r²SCAN+rVV10, unlike the real metal; the moments lower that metal by about 8 meV per Sr atom), fcc Ca and fcc Pd (ferromagnetic in r²SCAN+rVV10, unlike the real metal; the moments lower that metal by about 10 meV per Pd atom).", "No lower state came from starting with parallel spins.", "The Sr–Sr contact of 4.11 Å isn't counted as a bond, but is at most 5% longer than the bonds in Sr metal, so the crystal's bonding may well be three-dimensional after all."]}, "run_times": {"relaxation_and_ground_state": ["The learned potential PET-MAD, first guess at the structure, which DFT may not use (12 atoms): 10 s on 4 vCPUs (Intel Xeon).", "r²SCAN+rVV10 single point (12 atoms, 24 k-points, spin-polarised): 98 s on 4 vCPUs (AMD EPYC).", "r²SCAN+rVV10 single point, 4 runs (12 atoms): from 8 s (96 k-points, light settings) to 27 s (96 k-points, spin-polarised, light settings) on 16 vCPUs (AMD EPYC), summing to 70 s.", "r²SCAN+rVV10 relaxation (12 atoms, 96 k-points, 6 steps): 18 s on 16 vCPUs (AMD EPYC).", "r²SCAN+rVV10 single point with band energies (12 atoms, 108 k-points, bands at 168 k-points): 21 s on 16 vCPUs (AMD EPYC).", "Together these used 36 vCPU-minutes."]}}